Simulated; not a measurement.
{"formula": "GdMnO3", "space_group": "Pnma", "property": "relaxed structure and formation energy", "method": {"name": "r²SCAN+U (U = 1.7 eV on Mn)", "program": "dft", "known_error": "On oxides and halides with a U in our tests, it missed measured formation enthalpies by 0.03 eV per atom and volumes by 1% on average. Its competing phases and elements may have used any of our builds. Put on one zero, their energies agreed within 0.13 meV per atom in nine of ten, but about one magnetic run in fifty ended in another state."}, "notes": ["A learned potential took the relaxation's first steps, and DFT finished it. No distortion of lower symmetry was looked for, except any that an order of spins or orbitals brings, so the crystal may be unstable against one.", "The hull is built from a list of measured and predicted phases of these elements, in the same method. Most of those were relaxed by a learned potential and then loosely by DFT, which in a few left the potential's cell as it was.", "The energies of the metals with a U, and of O₂, F₂ and Cl₂, each have a shift that is fitted to measured formation enthalpies.", "A label such as O1 counts that element's sites, in the structure's order.", "The formation energy is relative to ferromagnetic hcp Gd, Mn's fitted energy and O₂'s fitted energy.", "In our tests on oxides, the gap in r²SCAN with a U missed measured ones by 0.5 eV on average, and was about as often too wide as too narrow.", "r²SCAN+U can choose the wrong magnetic order, or give one to a crystal that really has none."], "caution": "Some of these results are doubtful; see the notes after them.", "structure": {"cell": {"a": 5.855, "b": 7.462, "c": 5.339}, "sites": [["Gd", "4c", 0.079, 0.25, 0.4832], ["Mn", "4a", 0, 0, 0], ["O", "4c", 0.4665, 0.25, 0.6061], ["O", "8d", 0.176, 0.5513, 0.7061]], "relaxed_in": "r²SCAN+U (U = 1.7 eV on Mn)", "before_relaxation": {"source": "a measured one from the Crystallography Open Database", "space_group": "Pnma", "cell": {"a": 5.866, "b": 7.431, "c": 5.318}, "sites": [["Gd", "4c", 0.0807, 0.25, 0.4834], ["Mn", "4a", 0, 0, 0], ["O", "4c", 0.471, 0.25, 0.603], ["O", "8d", 0.1754, 0.5508, 0.7057]]}}, "values": {"formation_energy_eV_per_atom": -2.985, "energy_above_hull_meV_per_atom": 0, "band_gap_eV": 0.47, "gap_is_direct": true, "least_direct_gap_eV": 0.47, "density_g_per_cm3": 7.41, "volume_Å3_per_atom": 11.66, "magnetic_order": "ferrimagnetic", "kind_of_order_is_decided_in_this_method": true, "net_moment_μB_per_formula_unit": 3.0, "dimensions_of_bonding": 3, "is_polar": false, "nearest_neighbours_Å": {"Mn–O": 1.92, "Gd–O": 2.29}, "neighbours": {"Gd": "8 O at 2.29 to 2.61 Å [1 more O at 3.21 Å]", "Mn": "6 O (2 at 1.92, 2 at 1.96 and 2 at 2.23 Å) [MnO₆ octahedron, uneven bonds, angles 86 to 94°]", "O1": "2 Mn at 1.96 Å (144° apart) and 2 Gd at 2.29 and 2.36 Å", "O2": "2 Mn at 1.92 and 2.23 Å and 3 Gd (1 at 2.33, 1 at 2.54 and 1 at 2.61 Å)"}, "shortest_distances_of_other_pairs_Å": {"Gd–Mn": 3.09, "Mn–Mn": 3.73, "Gd–Gd": 3.84}, "lowest_mixture_of_other_formulas": [{"formula": "Gd2O3", "space_group": "Ia-3", "share_of_atoms": 0.4, "formation_energy_eV_per_atom": -3.81, "structure_is_from": "the Materials Project"}, {"formula": "GdMn2O5", "space_group": "Pbam", "share_of_atoms": 0.32, "formation_energy_eV_per_atom": -2.637, "structure_is_from": "the Materials Project"}, {"formula": "Mn3O4", "space_group": "I4_1/amd", "share_of_atoms": 0.28, "formation_energy_eV_per_atom": -2.061}], "energy_above_that_mixture_meV_per_atom": -40}, "measured": ["Measured at an unlisted temperature: a = 5.866 Å, b = 7.431 Å and c = 5.318 Å (Mori et al., Materials Letters 54, 238, 2002; COD 1531806). The relaxed volume is 0.6% larger. In the measured cell, the relaxed fractional coordinates put every atom within 0.04 Å of its measured place.", "The measured optical gap is about 1.2 eV, taken as an indirect gap, at an unstated temperature, from a Tauc plot of absorption, on a sol-gel sample, taken here to be of the form with space group Pnma (Bukhari and Ahmad, Acta Physica Polonica A, 2016).", "The measured magnetic order of its Mn atoms is antiferromagnetic, in an A-type pattern, at 10 K (quoted by Kida et al., arXiv:0904.4796, 2009).", "The measured magnetic order of its Gd atoms is antiferromagnetic, quadrupling the 5.9 Å axis, at 1.6 K, by resonant magnetic x-ray scattering, on a single crystal (Feyerherm et al., arXiv:0902.3911, 2009).", "The measured Néel temperature of its Mn atoms is 41.5 K, by heat capacity, on a single crystal (Hemberger et al., arXiv:cond-mat/0311249, 2003).", "The measured direction of the moments of its Gd atoms is along the 7.4 Å axis, with a smaller component perpendicular to it, at 1.6 K, by resonant magnetic x-ray scattering, on a single crystal (Feyerherm et al., arXiv:0902.3911, 2009).", "The measured bulk modulus is 175 GPa, at room temperature, by x-ray diffraction under pressure, on a powder (Agostinho Moreira et al., arXiv:1111.4855, 2011).", "The measured slope of the bulk modulus with pressure is 3.01, at room temperature, by x-ray diffraction under pressure, on a powder (Agostinho Moreira et al., arXiv:1111.4855, 2011).", "The measured pressure of the first change of structure is about 50 GPa, to a metrically cubic structure, at room temperature, by x-ray diffraction and Raman spectroscopy, on a powder (Agostinho Moreira et al., arXiv:1111.4855, 2011).", "A real order can be non-collinear, or repeat over a longer distance than any of the few arrangements that are calculated.", "Measured: volume 11.59 Å³/atom (diffraction)."], "notes_on_the_results": {"notes": ["Through its 8 O, Gd shares faces with 2 Mn, edges with 4 Gd and 4 Mn, and corners with 6 Gd and 2 Mn. Through its 6 O, Mn shares faces with 2 Gd, edges with 4 Gd, and corners with 2 Gd and 6 Mn (Mn–O–Mn 144 to 146°).", "Another structure of this formula, one built by analogy with a form of YMnO₃, in space group P6_3cm, lies 23 meV per atom above the crystal.", "Occupations of the d shells' natural orbitals, out of 1 for each spin, with U = 1.7 eV on Mn: Mn, majority 1.00, 0.99 × 2, 0.96, 0.50 and minority 0.24, 0.14, 0.09, 0.08, 0.06.", "The electrons with a U may settle in several states, and this is the lowest that a search found in this cell.", "The band gap is direct, at a point near k = (0, 0, 0.16). Both edges of the gap belong to the minority spin. The conduction bands are as low at Γ, to within 0.01 eV. Here k is in the reciprocal axes of the conventional cell."]}, "run_times": {"relaxation_and_ground_state": ["r²SCAN+U single point, 12 runs (20 atoms, spin-polarised): from 11 s (24 k-points, light settings) to 58 s (72 k-points, light settings) on 4 vCPUs, summing to 6.1 min.", "r²SCAN+U single point, 33 runs (spin-polarised, light settings): from 11 s to 61 s (both of those: 20 atoms, 72 k-points) on 16 vCPUs, summing to 12 min.", "r²SCAN+U search for the lowest filling of the orbitals, 2 runs (20 atoms, 18 k-points, spin-polarised, light settings): 27 to 28 s each on 4 vCPUs.", "r²SCAN+U relaxation (20 atoms, 72 k-points, spin-polarised, 6 steps): 26 s on 16 vCPUs (AMD EPYC).", "r²SCAN+U single point with band energies, 2 runs (20 atoms, 160 k-points, spin-polarised): 78 s (bands at 117 k-points) and 2.9 min (bands at 13 k-points) on 4 vCPUs.", "Together these used 4.1 vCPU-hours."]}}